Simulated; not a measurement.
{"formula": "LaCrO3", "space_group": "R-3c", "property": "infrared spectrum", "method": {"name": "r²SCAN+U (U = 1 eV on Cr), from the harmonic vibrations at Γ and the Born charges, with those charges from Berry phases, and with the electronic permittivity in HSE06", "program": "dft", "known_error": "In our tests of r²SCAN on 200 measured infrared and Raman lines of 41 crystals, half of the frequencies were within 1.6% and nine in ten within 7%, soft ones worst, but no intensity was compared with a measurement; none of those tests was on a magnet."}, "notes": ["In our tests HSE06's electronic permittivity was 5% below the measured one in MnO, and 7 to 25% below PBEsol+U's in four oxides.", "By symmetry, the optical modes are A1g + 4Eg, seen in Raman spectra alone; 3A2u + 5Eu, seen in infrared spectra alone; and 2A1u + 3A2g, seen in neither.", "Only a few kinds of bond are examined in naming a mode's motion, so it may also stretch others.", "The lines are at their harmonic, transverse frequencies. Stability away from Γ wasn't calculated. Intensities are areas, averaged over directions and for a mole of the formula as it's written. A relative one has the largest as 100, and is null where symmetry forbids the line. Brackets give the direction of the field that is absorbed. Only the main shares of the kinetic energy are given.", "The remaining notes are on the crystal's structure and ground state.", "In our tests on oxides, the gap in r²SCAN with a U missed measured ones by 0.5 eV on average, and was about as often too wide as too narrow.", "r²SCAN+U can choose the wrong magnetic order, or give one to a crystal that really has none."], "values": {"infrared_active_lines": 8, "strongest_line_cm-1": 396, "its_intensity_km_per_mol": 1590, "total_intensity_km_per_mol": 5074, "highest_polar_longitudinal_frequency_cm-1": 726, "lines": [{"frequency_cm-1": 45, "symmetry": "Eg", "relative_intensity": null, "raman_active": true, "kinetic_energy": "O 81%, La 19%"}, {"frequency_cm-1": 116, "symmetry": "A2g", "relative_intensity": null, "raman_active": false, "kinetic_energy": "La 98%"}, {"frequency_cm-1": 125, "symmetry": "A2u (∥ c)", "relative_intensity": 25, "raman_active": false, "kinetic_energy": "La 41%, O 39%, Cr 20%"}, {"frequency_cm-1": 167, "symmetry": "Eu (⊥ c)", "relative_intensity": 39, "raman_active": false, "kinetic_energy": "La 38%, O 36%, Cr 26%"}, {"frequency_cm-1": 168, "symmetry": "Eg", "relative_intensity": null, "raman_active": true, "kinetic_energy": "La 81%, O 19%"}, {"frequency_cm-1": 272, "symmetry": "Eu (⊥ c)", "relative_intensity": 0, "raman_active": false, "kinetic_energy": "O 86%"}, {"frequency_cm-1": 279, "symmetry": "A1g", "relative_intensity": null, "raman_active": true, "kinetic_energy": "O 100%"}, {"frequency_cm-1": 344, "symmetry": "A2u (∥ c)", "relative_intensity": 25, "raman_active": false, "kinetic_energy": "O 55%, Cr 44%"}, {"frequency_cm-1": 370, "symmetry": "A2g", "relative_intensity": null, "raman_active": false, "kinetic_energy": "O 98%"}, {"frequency_cm-1": 375, "symmetry": "Eu (⊥ c)", "relative_intensity": 16, "raman_active": false, "kinetic_energy": "Cr 90%"}, {"frequency_cm-1": 377, "symmetry": "A1u", "relative_intensity": null, "raman_active": false, "kinetic_energy": "Cr 100%"}, {"frequency_cm-1": 396, "symmetry": "Eu (⊥ c)", "relative_intensity": 100, "raman_active": false, "kinetic_energy": "O 57%, Cr 43%"}, {"frequency_cm-1": 406, "symmetry": "A1u", "relative_intensity": null, "raman_active": false, "kinetic_energy": "O 100%"}, {"frequency_cm-1": 427, "symmetry": "Eg", "relative_intensity": null, "raman_active": true, "kinetic_energy": "O 100%"}, {"frequency_cm-1": 552, "symmetry": "A2u (∥ c)", "relative_intensity": 46, "raman_active": false, "kinetic_energy": "O 86%", "motion": "stretches Cr–O"}, {"frequency_cm-1": 574, "symmetry": "Eu (⊥ c)", "relative_intensity": 68, "raman_active": false, "kinetic_energy": "O 91%", "motion": "stretches Cr–O"}, {"frequency_cm-1": 595, "symmetry": "Eg", "relative_intensity": null, "raman_active": true, "kinetic_energy": "O 100%", "motion": "stretches Cr–O"}, {"frequency_cm-1": 744, "symmetry": "A2g", "relative_intensity": null, "raman_active": false, "kinetic_energy": "O 100%", "motion": "stretches Cr–O"}]}, "structure": {"cell": {"a": 5.534, "c": 13.298}, "sites": [["La", "6a", 0, 0, 0.25], ["Cr", "6b", 0, 0, 0], ["O", "18e", 0.438, 0, 0.25]], "relaxed_in": "r²SCAN+U (U = 1 eV on Cr)", "starting_structure": "a calculated one from the Materials Project"}, "ground_state": {"method": "r²SCAN+U", "program": "dft", "energy_above_hull_meV_per_atom": 0, "magnetic_order": "antiferromagnetic"}, "notes_on_the_results": {"notes": ["The Born charges, as means over directions and each element's atoms, are 4.35 for La, 3.50 for Cr and −2.62 for O. A line's dipole needn't follow from the mean Born charges, since their principal values run from −3.50 to −2.01 for O."]}, "run_times": {"this_property": ["r²SCAN+U finite-difference Γ-point phonons with their ground state (10 atoms, 5×5×5 k-mesh, spin-polarised): 2.4 min on 16 vCPUs (AMD EPYC).", "r²SCAN+U single point with Berry-phase polarisation (10 atoms, 6×6×6 k-mesh, spin-polarised): 36 s on 4 vCPUs (AMD EPYC).", "r²SCAN+U single point with Berry-phase polarisation, 5 runs (10 atoms, 6×6×6 k-mesh, spin-polarised): 49 to 59 s each on 16 vCPUs (AMD EPYC), summing to 4.4 min.", "HSE06 single point (10 atoms, 50 k-points, spin-polarised): 21 s on 16 vCPUs (AMD EPYC).", "HSE06 DFPT permittivity and Born charges with their ground state (10 atoms, 50 k-points, spin-polarised): 6.7 min on 16 vCPUs (AMD EPYC).", "Together these used 3.7 vCPU-hours."]}}